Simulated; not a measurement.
{"formula": "Ni2InGa2", "space_group": "P-3m1", "property": "relaxed structure and formation energy", "method": {"name": "r²SCAN", "program": "dft", "known_error": "On alloys and other crystals with few anions or none in our tests, it missed measured formation enthalpies by 0.05 eV per atom and volumes by 1.5% on average. Its competing phases and elements may have used any of our builds. Put on one zero, their energies agreed within 0.13 meV per atom in nine of ten, but about one magnetic run in fifty ended in another state."}, "notes": ["A learned potential took the relaxation's first steps, and DFT finished it. No distortion of lower symmetry was looked for, except any that an order of spins or orbitals brings, so the crystal may be unstable against one.", "The hull is built from a list of measured and predicted phases of these elements, in the same method. Most of those were relaxed by a learned potential and then loosely by DFT, which in a few left the potential's cell as it was.", "In our tests the cohesive energies of 22 transition metals missed by 0.4 eV per atom on average, and a compound carries its elements' errors in proportion.", "The states at the Fermi level are averaged over about 0.1 eV.", "Our list of phases has no other structure of this formula, so none was compared."], "values": {"formation_energy_eV_per_atom": -0.29, "energy_above_hull_meV_per_atom": 69, "cohesive_energy_eV_per_atom": 3.77, "band_gap_eV": 0.0, "states_at_fermi_level_per_eV_per_atom": 0.3, "unenhanced_sommerfeld_coefficient_mJ_per_K2_per_mol_of_atoms": 0.71, "density_g_per_cm3": 8.17, "volume_Å3_per_atom": 15.1, "magnetic_order": "none", "dimensions_of_bonding": 3, "is_polar": false, "nearest_neighbours_Å": {"Ni–Ga": 2.38, "Ni–In": 2.55}, "neighbours": {"Ni": "5 Ga (1 at 2.38, 1 at 2.45 and 3 at 2.66 Å), 3 In at 2.55 Å and 3 Ni at 2.84 Å", "In": "6 Ni at 2.55 Å and 6 Ga at 3.01 Å", "Ga": "5 Ni (1 at 2.38, 1 at 2.45 and 3 at 2.66 Å), 3 Ga at 2.80 Å and 3 In at 3.01 Å"}, "lowest_mixture_of_other_formulas": [{"formula": "Ni2Ga3", "space_group": "P-3m1", "share_of_atoms": 0.667, "formation_energy_eV_per_atom": -0.426, "structure_is_from": "the Materials Project"}, {"formula": "Ni2In3", "space_group": "P-3m1", "share_of_atoms": 0.333, "formation_energy_eV_per_atom": -0.223, "structure_is_from": "the Materials Project"}], "energy_above_that_mixture_meV_per_atom": 69}, "structure": {"cell": {"a": 4.248, "c": 4.832}, "sites": [["Ni", "2d", "1/3", "2/3", 0.1481], ["In", "1a", 0, 0, 0], ["Ga", "2d", "1/3", "2/3", 0.64]], "relaxed_in": "r²SCAN", "before_relaxation": {"source": "a calculated one from the Alexandria database", "space_group": "P-3m1", "cell": {"a": 4.325, "c": 4.875}, "sites": [["Ni", "2d", "1/3", "2/3", 0.1459], ["In", "1a", 0, 0, 0], ["Ga", "2d", "1/3", "2/3", 0.6389]]}}, "notes_on_the_results": {"notes": ["The formation energy is relative to ferromagnetic fcc Ni, tetragonal In and α-Ga.", "No lower state came from starting with parallel spins."]}, "run_times": {"relaxation_and_ground_state": ["The learned potential PET-OMat, first guess at the structure, which DFT may not use (5 atoms): 8 s on 4 vCPUs (Intel Xeon).", "r²SCAN single point, 5 runs (5 atoms): from 5 s (486 k-points, light settings) to 11 s (486 k-points, spin-polarised, light settings) on 4 vCPUs (AMD EPYC), summing to 36 s.", "r²SCAN relaxation (5 atoms, 486 k-points, 6 steps): 11 s on 4 vCPUs (AMD EPYC).", "r²SCAN single point with band energies (5 atoms, 648 k-points, bands at 350 k-points): 7 s on 4 vCPUs (AMD EPYC).", "Together these used 4.1 vCPU-minutes."]}}